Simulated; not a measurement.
{"formula": "BiTiNbO6", "space_group": "P1", "property": "dielectric response", "method": {"name": "r²SCAN perturbation theory, at 0 K", "program": "dft", "known_error": "In our tests of r²SCAN on salts of Pb or Bi, without spin–orbit coupling, the static permittivity was typically 17% from the measured one and up to 68% (12 crystals), and no electronic permittivity under 10 was compared with a measurement."}, "notes": ["r²SCAN can greatly overstate the polar distortion of a salt of Pb or Bi, and the frequencies and the static permittivity may then be well off.", "The indices and the reflectance, at normal incidence, hold well below the gap and above the vibrations, and the polarisability is by Clausius and Mossotti's relation. A single permittivity is a mean over directions, and the single index and the reflectance follow from the mean electronic permittivity. The principal indices are listed lowest first, and the birefringence is their spread.", "Tensors have x along a and y in the plane of a and b, and a Born tensor is that of the atom at its site's listed position, with a row for each direction of the field. An element's sites are numbered in the structure's order.", "The listed frequencies are harmonic, at Γ and transverse, with each degenerate set given once. Stability away from Γ wasn't calculated.", "The static permittivity is for a cell that keeps its shape, so it leaves out any part from a piezoelectric strain.", "The remaining notes are on the crystal's structure and ground state.", "With spin–orbit coupling a gap in r²SCAN is usually too narrow, so it needn't be nearer the real one than the gap without."], "caution": "Some of these results are doubtful; see the notes after them.", "structure": {"cell": {"a": 5.286, "b": 6.944, "c": 7.569, "alpha": 67.96, "beta": 69.97, "gamma": 81.75}, "sites": [["Bi", "1a", 0, 0, 0], ["Bi", "1a", 0.4645, 0.9902, 0.5027], ["Ti", "1a", 0.0103, 0.3565, 0.2367], ["Ti", "1a", 0.5243, 0.3655, 0.7208], ["Nb", "1a", 0.4336, 0.5996, 0.2819], ["Nb", "1a", 0.9295, 0.5887, 0.7968], ["O", "1a", 0.0111, 0.849, 0.7804], ["O", "1a", 0.1565, 0.6586, 0.1667], ["O", "1a", 0.1975, 0.3765, 0.9472], ["O", "1a", 0.2458, 0.5778, 0.5661], ["O", "1a", 0.2853, 0.2934, 0.3489], ["O", "1a", 0.4188, 0.1124, 0.739], ["O", "1a", 0.5664, 0.8641, 0.188], ["O", "1a", 0.6477, 0.6586, 0.6898], ["O", "1a", 0.7082, 0.4281, 0.4384], ["O", "1a", 0.7355, 0.5167, 0.0835], ["O", "1a", 0.7966, 0.2865, 0.8293], ["O", "1a", 0.8782, 0.0978, 0.3176]], "relaxed_in": "r²SCAN", "starting_structure": "a calculated one from the Materials Project"}, "values": {"static_permittivity": 37.6, "electronic_permittivity": 5.48, "ionic_permittivity": 32.1, "refractive_index": 2.34, "principal_refractive_indices": [2.284, 2.341, 2.398], "birefringence": 0.114, "reflectance_below_the_gap": 0.161, "electronic_polarisability_Å3_per_formula_unit": 17.3, "static_permittivity_tensor": [[33.4, 4.8, -9.8], [4.8, 36.7, -0.7], [-9.8, -0.7, 42.7]], "electronic_permittivity_tensor": [[5.57, 0.23, -0.11], [0.23, 5.42, 0.04], [-0.11, 0.04, 5.45]], "born_charges_e": [{"site": "Bi1", "mean": 5.24, "tensor": [[4.65, -0.81, -0.02], [0.36, 5.76, -0.17], [-0.5, -0.6, 5.32]]}, {"site": "Bi2", "mean": 4.83, "tensor": [[4.36, -1.03, 0.06], [0.05, 5.14, -0.24], [-0.33, -0.49, 4.99]]}, {"site": "Ti1", "mean": 5.51, "tensor": [[6.31, 1.29, -0.39], [0.25, 4.97, 0.29], [-0.08, 0.52, 5.24]]}, {"site": "Ti2", "mean": 5.57, "tensor": [[6.09, 1.44, -0.26], [0.58, 5.05, 0.39], [0.12, 0.76, 5.57]]}, {"site": "Nb1", "mean": 6.56, "tensor": [[6.99, 0.92, -0.59], [0.09, 6.01, 0.16], [-0.2, 0.51, 6.68]]}, {"site": "Nb2", "mean": 6.66, "tensor": [[6.67, 1.19, -0.43], [0.23, 6.41, 0.52], [-0.14, 0.84, 6.9]]}, {"site": "O1", "mean": -2.87, "tensor": [[-2.03, -1.79, 0.34], [-1.56, -4.37, -0.68], [0.25, -0.72, -2.21]]}, {"site": "O2", "mean": -2.82, "tensor": [[-3.99, 0.14, -1.29], [0.1, -2.69, 0.69], [-1.08, 0.9, -1.77]]}, {"site": "O3", "mean": -2.91, "tensor": [[-2.47, 0.51, 0.81], [0.83, -2.19, -0.64], [0.72, -0.73, -4.08]]}, {"site": "O4", "mean": -2.97, "tensor": [[-2.24, 0.64, 1.17], [0.82, -1.86, -1.08], [1.12, -1.1, -4.83]]}, {"site": "O5", "mean": -2.93, "tensor": [[-4.07, 0.35, -1.33], [0.12, -2.93, 0.77], [-1.03, 1.08, -1.78]]}, {"site": "O6", "mean": -2.83, "tensor": [[-2.22, -1.6, 0.67], [-1.32, -3.6, -0.63], [0.49, -0.88, -2.67]]}, {"site": "O7", "mean": -2.77, "tensor": [[-2.67, -1.57, 1.11], [-1.5, -3.38, 0.5], [1.17, 0.39, -2.26]]}, {"site": "O8", "mean": -2.78, "tensor": [[-3.91, 0.1, -1.25], [0.06, -2.66, 0.68], [-1.4, 0.58, -1.75]]}, {"site": "O9", "mean": -2.87, "tensor": [[-2.42, 0.69, 0.63], [1.01, -1.8, -0.62], [0.43, -0.82, -4.38]]}, {"site": "O10", "mean": -2.95, "tensor": [[-2.31, 0.77, 0.96], [0.99, -1.84, -0.88], [0.81, -1.05, -4.71]]}, {"site": "O11", "mean": -2.9, "tensor": [[-3.99, 0.31, -1.4], [0.18, -2.9, 0.8], [-1.51, 0.72, -1.81]]}, {"site": "O12", "mean": -2.77, "tensor": [[-2.75, -1.54, 1.21], [-1.28, -3.11, 0.14], [1.17, 0.08, -2.45]]}], "infrared_active_frequencies_cm-1": [67, 75, 75, 103, 116, 128, 143, 147, 153, 172, 178, 187, 193, 198, 203, 211, 225, 233, 246, 257, 269, 272, 285, 292, 306, 327, 342, 348, 364, 374, 381, 388, 404, 419, 440, 449, 458, 468, 484, 493, 531, 545, 608, 629, 638, 654, 680, 707, 772, 781, 853], "permittivity_that_each_adds": [1.86, 0.98, 1.42, 0.04, 2.8, 6.28, 0.06, 0.03, 0.05, 0.2, 1.06, 0.84, 0.28, 2.96, 0.18, 3.72, 0.08, 0.58, 1.5, 0.25, 0.34, 0.14, 0.03, 0.03, 0.32, 0.13, 0.13, 0.07, 0.48, 0.26, 0.08, 0.02, 0.21, 0.37, 0.97, 0.2, 0.47, 0.26, 0.24, 0.27, 0.82, 0.5, 0.19, 0.05, 0.06, 0.02, 0.06, 0.24, 0.01, 0.02, 0.0], "other_optical_frequencies_cm-1": [], "highest_polar_longitudinal_frequency_cm-1": 855}, "ground_state": {"method": "r²SCAN", "program": "dft", "energy_above_hull_meV_per_atom": 10, "magnetic_order": "none"}, "notes_on_the_results": {"notes": ["The k-mesh may be coarse for the vibrations. It wasn't refined further, since a small error in their forces would change the static permittivity by under 4%.", "Of the 32.1 that the ions add to the mean permittivity, 6.28 comes from the vibration at 128 cm⁻¹ (kinetic energy 48% Bi, 36% O and 11% Nb), 3.72 from that at 211 cm⁻¹ (77% O and 17% Nb) and 2.96 from that at 198 cm⁻¹ (80% O and 14% Nb). The lowest vibration that adds 0.1 or more is at 67 cm⁻¹ (81% Bi), and adds 1.86. The polar vibrations' mean frequency, weighted by what each adds and taken over inverse squares, is 135 cm⁻¹.", "The lowest optical vibration's kinetic energy is 81% Bi, and the highest one's 98% O.", "The remaining notes are on the crystal's structure and ground state.", "Without spin–orbit coupling, a wide gap in r²SCAN of an oxide of Bi is typically within about 10% of the measured edge of absorption."]}, "run_times": {"this_property": ["r²SCAN DFPT Γ-point phonons, permittivity and Born charges with their ground state (18 atoms, 72 k-points, further k-points of its own for the field's response): 7 s on one H100 GPU."]}}